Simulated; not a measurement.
{"formula": "Ag2InGaO4", "space_group": "P-3m1", "property": "point defect", "of": {"defect": "In on Ga's site"}, "method": {"name": "r²SCAN supercell at one k-point, searched from several starting structures in PBEsol, corrected for its size, and set against HSE06's band edges", "program": "VASP 6.6.1, with our DFT code for the band edges and the permittivity, and pydefect 0.10.1 for the correction", "known_error": "This sort of defect wasn't checked systematically, but donors' levels deeper than 0.1 eV were 0.4 eV from measured ones on average, and anion vacancies' 0.6 eV; formation energies were 0.5 eV off for Schottky and Frenkel pairs, nearly all in halides, and a like calculation of neutral oxygen vacancies was 0.8 eV off."}, "notes": ["Charges from +2 to −2 were calculated, in a supercell of 96 atoms whose images lie 10.8 Å apart. There, at one mean-value k-point, away from Γ, VASP relaxed 14 defect structures with PBEsol, and then, with r²SCAN, the best at each charge that the defect held. A relaxation stops, often at its first step in the second functional, once it is predicted to gain under 4 meV more in the first or 8 meV in the second, and that gain is counted. One that runs out of steps may have up to 50 meV left. The size correction (after Kumagai and Oba) uses a static permittivity of 7.8 to 11.2 by axis.", "An electron that might trap itself beside it wasn't sought. Only the nearest neighbours are listed, so longer bonds may be left out.", "The remaining notes are on the crystal's structure and ground state.", "r²SCAN puts Cu's and Ag's filled d levels too high, so such a compound's gap is typically 0.8 to 1.5 eV too narrow, and can close."], "caution": "Some of these results are doubtful; see the notes after them.", "structure": {"cell": {"a": 3.129, "c": 12.581}, "sites": [["Ag", "2d", "1/3", "2/3", 0.2575], ["In", "1a", 0, 0, 0], ["Ga", "1b", 0, 0, 0.5], ["O", "2d", "1/3", "2/3", 0.0915], ["O", "2d", "1/3", "2/3", 0.4242]], "relaxed_in": "r²SCAN", "starting_structure": "a calculated one from the Open Quantum Materials Database"}, "values": {"host_band_gap_eV": 1.75, "stable_charges": [0], "transition_levels": [], "formation_energy_with_fermi_level_at_valence_band_top_eV": {"0": -0.35}, "formation_energy_with_fermi_level_in_mid_gap_eV": -0.35, "growth_for_these_energies": {"chemical_potentials_from_elements_at_0_K_eV": {"In": -3.59, "Ga": -4.31}, "in_equilibrium_with": ["the phases into which the crystal would decompose, in its place", "elemental Ag", "solid AgGaO₂ from the Materials Project", "solid AgInO₂ from the Materials Project", "solid In₂O₃ from the Materials Project"]}}, "ground_state": {"method": "r²SCAN", "program": "our DFT code", "energy_above_hull_meV_per_atom": 49, "magnetic_order": "none"}, "notes_on_the_results": {"notes": ["Its formation energy is below zero at every Fermi level, so either the crystal takes up this defect in bulk, or a competing phase that would limit it isn't listed.", "Aligned by the mean electrostatic potential, HSE06's valence-band top lies 0.67 eV below r²SCAN's, and its conduction-band bottom 0.24 eV above r²SCAN's, whose gap is 0.84 eV with the supercell's settings. Unless it is said below, a deep level stays put while those edges move, so its depth changes by that edge's shift.", "The defect is neutral at every Fermi level, with no level in the gap.", "At a charge of 0, it has 6 O at 2.18 Å, where Ga had 6 O at 2.04 Å.", "By these energies the crystal can't form from O₂ at 1000 K and 1 bar (−1.10 eV for O), so, of the growths that its competing phases allow, the one that needs the least of that gas is taken, whether or not it is the best. These energies put the crystal 49 meV per atom above its competing phases of other formulas, so it is taken as level with them, which narrows the chemical potentials' range or fixes them."]}, "run_times": {"this_property": ["Our DFT code, r²SCAN single point (8 atoms, 144 k-points): 5 s on 4 vCPUs (Intel Xeon 6975P-C).", "Our DFT code, HSE06 single point with band energies (8 atoms, 225 k-points, bands at 2 k-points): 49 s on 16 vCPUs (AMD EPYC).", "Our DFT code, r²SCAN single point with band energies (8 atoms, 225 k-points, bands at 4 k-points): 5 s on 4 vCPUs (Intel Xeon).", "Our DFT code, r²SCAN DFPT Γ-point phonons, permittivity and Born charges with their ground state (8 atoms, 225 k-points, further k-points of its own for the field's response): 2.6 min on 4 vCPUs (Intel Xeon Platinum 8488C).", "pydefect, finite-size charge corrections, 11 runs: 2 to 3 s each on 4 vCPUs, summing to 28 s.", "Its runs, timed or not, include those on the perfect crystal, and any on an element, but not those behind its hull of competing phases."]}}